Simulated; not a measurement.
{"formula": "TiRu", "space_group": "Pm-3m", "property": "relaxed structure and ground state", "method": {"name": "r²SCAN0", "program": "dft", "in_general": "The crystal is relaxed with density functional theory in a plane-wave PAW code, using r²SCAN0, a hybrid of r²SCAN with a quarter of exact exchange, with spin. DFT starts from a learned potential's guess (PET-MAD or PET-OMat) where that lies near the starting structure, and from the starting structure too where the guess goes far. A few collinear magnetic orders are tried wherever a moment survives, and the relaxation keeps the starting symmetry unless such an order lowers it. All this is at 0 K, for perfectly ordered crystals, without zero-point energy, spin–orbit coupling, a Hubbard U or long-range dispersion forces. Here r²SCAN relaxes each crystal first and searches its magnetic orders. r²SCAN0 then relaxes it again on a coarser k-mesh, and its energy is corrected to the usual mesh by the change that r²SCAN shows between the two. In HSE06, where we tested it, that leaves an error of about 2 meV per atom in an insulator, and up to 20 in a metal. Where both functionals give a crystal no moments and a gap of over 0.15 eV, and r²SCAN shows that the coarser mesh displaces its structure, that is corrected in the same way."}, "notes": ["r²SCAN0 began from r²SCAN's result, and ran on a coarser k-mesh. Its energy is corrected to the usual mesh by the change that r²SCAN shows between the two, which in a metal leaves it uncertain by 5 to 20 meV per atom."], "structure": {"cell": {"a": 3.053}, "sites": [["Ti", "1a", 0, 0, 0], ["Ru", "1b", 0.5, 0.5, 0.5]], "relaxed_in": "r²SCAN0", "starting_structure": "a measured one from the Crystallography Open Database", "before_relaxation": {"space_group": "Pm-3m", "cell": {"a": 3.07}, "sites": [["Ti", "1a", 0, 0, 0], ["Ru", "1b", 0.5, 0.5, 0.5]]}}, "values": {"volume_Å3_per_atom": 14.22, "density_g_per_cm3": 8.69, "formation_energy_eV_per_atom": -1.088, "band_gap_eV": 0.0, "magnetic_order": "none"}, "measured": ["Measured at an unlisted temperature: a = 3.070 Å (Russian Metallurgy, page 155, 1973; COD 1537946). The relaxed volume is 1.6% smaller."], "notes_on_the_results": {"notes": ["Relaxed TiRu: space group Pm-3m, 2 atoms in the primitive cell, 14.22 Å³ per atom, 8.69 g/cm³", "Neighbours: Ti has 8 Ru at 2.64 Å and 6 Ti at 3.05 Å. Ru has 8 Ti at 2.64 Å and 6 Ru at 3.05 Å.", "Formation energy: −1.088 eV per atom, from ω-Ti (space group P6/mmm, ferrimagnetic in the lowest state that our search found in r²SCAN0, unlike the real metal; r²SCAN0 puts this form 99 meV per atom lower than hcp Ti) and hcp Ru (space group P6_3/mmc).", "Magnetism: no moments. No lower state with moments came from a search in r²SCAN, or from a start with high spins in r²SCAN0.", "r²SCAN had relaxed the crystal to 14.42 Å³ per atom.", "Band gap (r²SCAN0): none, so it is a metal."]}, "run_times": {"this_calculation": ["r²SCAN single point, 6 runs (2 atoms): from 3 s (500 k-points, spin-polarised) to 6 s (8,788 k-points) on 4 vCPUs, summing to 29 s.", "r²SCAN relaxation, 2 runs (2 atoms, 4 steps): 6 s (3,456 k-points) and 8 s (6,750 k-points) on 4 vCPUs (AMD EPYC).", "r²SCAN0 single point, 3 runs (2 atoms, 1,458 k-points): from 28 s to 4.0 min (spin-polarised) on 16 vCPUs, summing to 5.8 min.", "r²SCAN0 relaxation (2 atoms, 1,458 k-points, 4 steps): 93 s on 16 vCPUs (AMD EPYC).", "Together these used 2.0 vCPU-hours."]}}